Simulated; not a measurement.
{"formula": "SrLa2Pt9", "space_group": "R-3m", "property": "plasma frequency and Fermi velocity", "method": {"name": "r²SCAN", "program": "The DFT code and BoltzTraP2 26.3.1", "known_error": "In our tests on 28 metals, its plasma frequencies missed the measured ones by 13% in the median and were mostly too high, most of all in the magnets Fe and FeSn, at 1.7 and 2.6 times the measured."}, "notes": ["BoltzTraP2 interpolated the bands from 663 irreducible k-points. The sums over the Fermi surface are at 300 K, without spin–orbit coupling. The plasma frequency is Drude's, unscreened. All electrons are taken to have one mean free path λ, which isn't calculated. Correlations that make electrons heavier are left out."], "structure": {"cell": {"a": 5.49, "c": 26.702}, "sites": [["Sr", "3a", 0, 0, 0], ["La", "6c", 0, 0, 0.1384], ["Pt", "3b", 0, 0, 0.5], ["Pt", "6c", 0, 0, 0.3322], ["Pt", "18h", 0.165, 0.835, 0.2495]], "relaxed_in": "r²SCAN", "starting_structure": "a calculated one from the Alexandria database"}, "values": {"plasma_frequency_eV": 3.07, "rms_fermi_velocity_1e5_m_per_s": 3.31, "resistivity_times_mean_free_path_1e-16_ohm_m2": 18.8, "lowest_plasma_frequency_eV": 2.19, "highest_plasma_frequency_eV": 3.43, "resistivity_times_mean_free_path_along_best_axis_1e-16_ohm_m2": 15.3, "resistivity_times_mean_free_path_along_worst_axis_1e-16_ohm_m2": 35.1}, "ground_state": {"method": "r²SCAN", "program": "dft", "energy_above_hull_meV_per_atom": 30, "magnetic_order": "none"}, "notes_on_the_results": {"notes": ["The plasma frequency is 3.43 eV in the ab plane and 2.19 along c, with a root mean square of 3.07. On their own k-mesh, these sums have 0.64 states per eV and atom at the Fermi level.", "The resistivity times λ is 15.3 × 10⁻¹⁶ Ω m² in the ab plane and 35.1 along c, with a harmonic mean of 18.8."]}, "run_times": {"this_property": ["r²SCAN single point with band energies (12 atoms, 196 k-points, bands at 48 k-points): 19 s on 4 vCPUs (Intel Xeon).", "r²SCAN single point with band energies, 6 runs (12 atoms, 196 k-points): from 14 s (bands at 98 k-points) to 49 s (bands at 290 k-points) on 16 vCPUs, summing to 3.1 min.", "BoltzTraP2, band interpolation and Boltzmann transport, 4 runs (12 atoms, 9 bands): from 3 s (48 irreducible k-points) to 7 s (663 irreducible k-points) on 4 vCPUs (AMD EPYC), summing to 19 s.", "Together these used 52 vCPU-minutes."]}}